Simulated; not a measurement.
{"formula": "Bi2NiRhO8", "space_group": "P2/m", "property": "plasma frequency and Fermi velocity", "method": {"name": "r²SCAN+U (U = 2.4 eV on Ni)", "program": "The DFT code and BoltzTraP2 26.3.1", "known_error": "In our tests on 28 metals, its plasma frequencies missed the measured ones by 13% in the median and were mostly too high, most of all in the magnets Fe and FeSn, at 1.7 and 2.6 times the measured."}, "notes": ["BoltzTraP2 interpolated the bands from 545 irreducible k-points. The sums over the Fermi surface are at 300 K, without spin–orbit coupling. The plasma frequency is Drude's, unscreened. All electrons are taken to have one mean free path λ, which isn't calculated. Correlations that make electrons heavier are left out.", "These figures depend on the U, and this method can leave a real Mott insulator metallic.", "These are the figures of the magnetic order that is given, and can change much with that order.", "The remaining notes are on the crystal's structure and ground state.", "The magnetic orders were compared without spin–orbit coupling, which is strong on Rh, and can change which is lowest.", "r²SCAN+U can choose the wrong magnetic order, or give one to a crystal that really has none."], "caution": "Some of these results are doubtful; see the notes after them.", "structure": {"cell": {"a": 4.673, "b": 6.614, "c": 4.68, "beta": 90.5}, "sites": [["Bi", "2i", 0, 0.2458, 0], ["Ni", "1g", 0.5, 0, 0.5], ["Rh", "1h", 0.5, 0.5, 0.5], ["O", "2m", 0.2047, 0, 0.8001], ["O", "2n", 0.2104, 0.5, 0.7955], ["O", "4o", 0.3132, 0.2589, 0.3194]], "relaxed_in": "r²SCAN+U (U = 2.4 eV on Ni)", "starting_structure": "a calculated one from the Alexandria database"}, "values": {"plasma_frequency_eV": 0.36, "rms_fermi_velocity_1e5_m_per_s": 0.68, "resistivity_times_mean_free_path_1e-16_ohm_m2": 295, "lowest_plasma_frequency_eV": 0.26, "highest_plasma_frequency_eV": 0.46, "resistivity_times_mean_free_path_along_best_axis_1e-16_ohm_m2": 171, "resistivity_times_mean_free_path_along_worst_axis_1e-16_ohm_m2": 529}, "ground_state": {"method": "r²SCAN+U", "program": "dft", "energy_above_hull_meV_per_atom": 73, "magnetic_order": "antiferromagnetic"}, "notes_on_the_results": {"notes": ["The plasma frequency is 0.46 eV at 18° from c, 0.33 along b and 0.26 at 18° from the normal to the bc plane, with a root mean square of 0.36. On their own k-mesh, these sums have 0.13 states per eV and atom at the Fermi level.", "The resistivity times λ is 171 × 10⁻¹⁶ Ω m² at 11° from c, 417 along b and 529 at 11° from the normal to the bc plane, with a harmonic mean of 295.", "In this method it has few carriers, whose number rests on a slight overlap of the bands, so these figures are only rough.", "The remaining notes are on the crystal's structure and ground state.", "The crystal's structure is within 0.1 Å of space group Cmmm.", "The crystal comes out as a metal with its U, which suits insulators: a U favours moments, and an order of charges or orbitals that would open a gap can be missed."]}, "run_times": {"this_property": ["r²SCAN+U single point with band energies, 6 runs (24 atoms, 324 k-points, spin-polarised): from 38 s (bands at 86 k-points) to 80 s (bands at 320 k-points) on 16 vCPUs (AMD EPYC), summing to 6.1 min.", "BoltzTraP2, band interpolation and Boltzmann transport, 3 runs (24 atoms, 10 bands): from 2 s (86 irreducible k-points) to 3 s (545 irreducible k-points) on 4 vCPUs (AMD EPYC), summing to 8 s.", "Together these used 98 vCPU-minutes."]}}